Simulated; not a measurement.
{"formula": "Cs2UOCl5", "space_group": "I4mm", "property": "refractive index and optical absorption", "method": {"name": "r²SCAN+U by independent particles, moved to HSE06's gap, without excitons, local fields, phonons or spin–orbit coupling", "program": "dft", "known_error": "We have no test on magnets, and in our tests on 54 other crystals with direct gaps over 1.2 eV, it missed the refractive index measured below the gap by 3% on average."}, "notes": ["In a magnet one shift for all transitions is crude, and those within an ion's own shell, which colour many such crystals, are missing. With uranium, spin–orbit coupling could lower the edge by anything from almost nothing to about 1.2 eV, and no value from this spectrum is corrected for that. If p, d or f levels of uranium form a band edge, spin–orbit coupling mixes them, which can brighten a weak or forbidden transition, though not one that parity forbids, and can shrink the spread between polarisations. r²SCAN+U misplaces the f levels of uranium, so the transitions from or to them are unreliable.", "Spin–orbit coupling, which is left out, splits a partly filled f shell, and may change the gap and this spectrum markedly.", "The onsets share the error of HSE06's gap. We have no test on such magnets, and in our tests on four magnetic dioxides of actinides HSE06 missed the measured gap by 0.3 eV on average.", "Coordinates of k are in the reciprocal axes of the conventional cell.", "The remaining notes are on the crystal's structure and ground state.", "The ground state's moments on uranium are the spins alone, without the orbital moments that spin–orbit coupling brings. The real moments on uranium, and their order, may be quite different, or they may vanish.", "In our tests on UO₂, CeO₂ and CeF₃, the gap in r²SCAN+U was about 1 to 3 eV too narrow (against the measured gaps in Chen and Kaltsoyannis, J. Phys. Chem. C 126, 11426, 2022; Lukens et al., Chemical Science, 2023; and Itoh et al., Journal of Luminescence, 2009).", "With spin–orbit coupling a gap in r²SCAN+U is usually too narrow, so it needn't be nearer the real one than the gap without.", "r²SCAN+U can choose the wrong magnetic order, or give one to a crystal that really has none."], "caution": "Some of these results are doubtful; see the notes after them.", "values": {"refractive_index_at_long_wavelengths": 1.68, "electronic_permittivity": 2.82, "refractive_index_at_589_nm": 1.7, "refractive_index_at_589_nm_by_polarisation": {"across c": 1.7, "along c": 1.72}, "birefringence_at_long_wavelengths": 0.024, "birefringence_at_589_nm": 0.022, "abbe_number": 38, "onset_of_direct_absorption_at_1_per_μm_eV": 4.48, "onset_above_band_gap_eV": 0.77, "onset_of_direct_absorption_at_10_per_μm_eV": 5.45, "direct_absorption_at_589_nm_per_μm": 0, "efficiency_of_an_ideal_solar_cell_0.5_μm_thick_by_direct_absorption_percent": 0.1}, "structure": {"cell": {"a": 7.586, "c": 10.29}, "sites": [["Cs", "4b", 0, 0.5, 0], ["U", "2a", 0, 0, 0.2399], ["O", "2a", 0, 0, 0.0638], ["Cl", "2a", 0, 0, 0.4916], ["Cl", "8c", 0.2467, 0.2467, 0.2498]], "relaxed_in": "r²SCAN+U (U = 1 eV on uranium)", "starting_structure": "a calculated one from the Alexandria database"}, "ground_state": {"method": "r²SCAN+U", "program": "dft", "energy_above_hull_meV_per_atom": 27, "magnetic_order": "ferromagnetic", "kind_of_order_is_decided_in_this_method": false}, "notes_on_the_results": {"notes": ["Every transition is moved up by 1.45 eV, which makes the least direct gap 3.71 eV, as in HSE06. That is also its band gap.", "The transition across r²SCAN+U's least direct gap, at the zone-boundary point k = (0.5, 0, 0.5), is forbidden or nearly so: its Kane energy 2|p|²/m is under 0.01 eV. No transition at that point up to 3.0 eV higher has a mean Kane energy of 1 eV.", "Direct absorption that is under 1 per μm, but can still matter in a thick piece, begins at the least direct gap of 3.71 eV.", "Some polarisation reaches 1 per μm at 4.47 eV, but from 4.53 to 4.93 eV none does, and only at 4.95 eV do they all. By axis, it is first reached at 4.47 eV across c and 4.94 eV along c. In between, the strongest absorption falls back to 0.00 per μm, at 4.68 eV.", "Up to 11 eV, the mean ε₂, smoothed by 0.1 eV, has 6 peaks, of which the lowest in energy and the most prominent are 1.4 at 5.7 eV, 1.7 at 6.7 eV, 2.7 at 8.3 eV and 3.6 at 10.2 eV.", "A weaker band lies below the main absorption, and the onset at 1 per μm may be either's.", "The remaining notes are on the crystal's structure and ground state.", "The magnetic order is undecided, since the lowest states are too close to rank with confidence. The spins lie 7.4 Å or more apart and hardly couple, so they would be paramagnetic at all but the lowest temperatures."]}, "run_times": {"this_property": ["HSE06 single point with band energies, 2 runs (9 atoms, 3×3×3 k-mesh, bands at 4 k-points, spin-polarised): 90 s to 1.9 min each on 16 vCPUs.", "PBEsol+U single point, 2 runs (9 atoms, 2×2×2 k-mesh, spin-polarised): 7 to 12 s each on 4 vCPUs (Intel Xeon).", "PBEsol+U search for the lowest filling of the orbitals (9 atoms, 2×2×2 k-mesh, spin-polarised, light settings): 35 s on 4 vCPUs (Intel Xeon).", "r²SCAN+U single point with independent-particle optics, 2 runs (9 atoms, 128 k-points, spin-polarised): 48 s (1 k-point for the optics, 31 empty bands) and 30 min (64 empty bands, k·p interpolation between the k-points) on 4 vCPUs.", "Together these used 3.0 vCPU-hours."]}}